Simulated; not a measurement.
{"formula": "FePt4Cu3", "space_group": "P4/mmm", "property": "orbital make-up of the electronic states", "method": {"name": "r²SCAN, with Löwdin's projections of the states", "program": "our DFT code", "known_error": "In our tests on 61 crystals, our DFT code and VASP agreed within 0.05 eV on a centre and 1 point on a share nine times in ten, but another choice of orbitals often changes a share by 10 to 60% of itself, and typically moves a centre by 0.1 eV, or by 0.3 for an early metal's d and 0.7 for a metal's p."}, "notes": ["Our DFT code projects the states on free atoms' orbitals, made orthogonal by Löwdin's method, and our own script averages over energy, so counts and shares are approximate.", "A shell's centre is the mean energy of the middle 80% of its filled states, over all its element's atoms, and its marks are the means around their 10% and 90% points. Its count includes its share of the bonds, so a formally empty shell has one too.", "Energies are from the Fermi level, and states are counted down to −12 eV. A shell may have gaps between its marks, so its centre is a mean and needn't be a level. Weight in a distant band can pull a mark far out, and the centre too.", "Densities of states are of both spins, and are converged to about 5%, except beside narrow peaks and in dips. Those at the Fermi level are averaged over about 0.1 eV, so beside a steep edge they take in its tail.", "The rest of the states lies in shells that aren't named, such as most elements' outer s, or in no orbital, as between the atoms. Most metals' empty p shells aren't projected on, so their neighbours' counts and shares take in part of that weight.", "These states are calculated without spin–orbit coupling, which would split Pt 5d.", "The remaining notes are on the crystal's structure and ground state.", "r²SCAN can give a metal moments that are too large, or that the real one lacks, and can choose the wrong order."], "caution": "The crystal's structure or ground state is in some doubt; see the notes after the results.", "values": {"filled_shells": {"Fe 3d": {"electrons_per_atom": 6.4, "centre_eV": -3.97, "lower_mark_eV": -5.8, "upper_mark_eV": -1.2}, "Pt 5d": {"electrons_per_atom": 9.1, "centre_eV": -3.26, "lower_mark_eV": -5.7, "upper_mark_eV": -0.8}, "Cu 3d": {"electrons_per_atom": 9.7, "centre_eV": -2.39, "lower_mark_eV": -4.3, "upper_mark_eV": -1.0}}, "states_at_the_fermi_level_per_eV_per_atom": 0.31, "mean_states_per_eV_per_atom_in_ranges_from_the_fermi_level": {"−1.5 to 0 eV": 1.33, "−0.3 to 0 eV": 0.48, "0 to 0.3 eV": 0.28, "0 to 1.5 eV": 0.52}, "shares_at_the_fermi_level_percent": {"Pt 5d": 46, "Cu 3d": 18, "Fe 3d": 8, "the rest": 28}, "states_at_the_fermi_level_per_eV_per_atom_of_its_element": {"Fe 3d": 0.19, "Pt 5d": 0.28, "Cu 3d": 0.15}}, "structure": {"cell": {"a": 3.918, "c": 7.075}, "sites": [["Fe", "1a", 0, 0, 0], ["Pt", "4i", 0, 0.5, 0.2483], ["Cu", "1b", 0, 0, 0.5], ["Cu", "1c", 0.5, 0.5, 0], ["Cu", "1d", 0.5, 0.5, 0.5]], "relaxed_in": "r²SCAN", "starting_structure": "a calculated one from the Alexandria database"}, "ground_state": {"method": "r²SCAN", "program": "our DFT code", "energy_above_hull_meV_per_atom": 0, "magnetic_order": "ferromagnetic"}, "notes_on_the_results": {"notes": ["Within 1.5 eV of the Fermi level the density of states, per eV and atom and averaged over about 0.1 eV, is highest (2.01) at the lower end of that range. Within 1.5 eV of the Fermi level it is lowest (0.27) at +0.30 eV.", "The remaining notes are on the crystal's structure and ground state.", "The crystal's relaxation moved far from the starting structure.", "The crystal's relaxation began in space group Pmma with 16 atoms in the primitive cell, and ended within 0.03 Å of the higher symmetry of space group P4/mmm."]}, "run_times": {"this_property": ["Our DFT code, r²SCAN single point with density of states (16 atoms, 225 k-points, 1,530-point k-mesh for the density of states, spin-polarised): 4.0 min on 16 vCPUs (Intel Xeon)."]}}